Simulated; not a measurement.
{"formula": "GaNbO4", "space_group": "C2/m", "property": "band gap under pressure", "method": {"name": "r²SCAN, from cells of slightly less and more volume with the shape and atoms relaxed, at 0 K", "program": "dft", "known_error": "In our tests of r²SCAN on nine mostly stiff crystals without moments, the gap's dE/d ln V was on average 1.0 eV from the measured one and its dE/dP 7 meV per GPa, though a soft crystal's error per GPa can be many times that."}, "notes": ["The remaining notes are on the crystal's structure and ground state.", "In a wide-gap oxide of Ti, V, Nb, Ta, Mo or W, the gap in r²SCAN is typically 0 to 15% below the measured edge of absorption, by our tests."], "structure": {"cell": {"a": 12.491, "b": 3.795, "c": 6.622, "beta": 107.9}, "sites": [["Ga", "4i", 0.1976, 0, 0.316], ["Nb", "4i", 0.1035, 0, 0.7323], ["O", "4i", 0.0543, 0, 0.3649], ["O", "4i", 0.1379, 0, 0.0162], ["O", "4i", 0.259, 0, 0.6454], ["O", "4i", 0.3622, 0, 0.2979]], "relaxed_in": "r²SCAN", "starting_structure": "a calculated one from the Materials Project"}, "values": {"gap_slope_with_pressure_meV_per_GPa": 8.5, "gap_slope_with_log_volume_eV": -1.6, "least_direct_gap_slope_with_log_volume_eV": -2.6, "hydrostatic_bulk_modulus_GPa": 188}, "ground_state": {"method": "r²SCAN", "program": "dft", "energy_above_hull_meV_per_atom": 0, "band_gap_eV": 4.05, "magnetic_order": "none"}, "notes_on_the_results": {"notes": ["With 2% less and more volume (steps of 0.02 in ln V), and the shape and atoms relaxed, the pressure changes by +3.93 and −3.59 GPa, which is a bulk modulus of 188 GPa. Each 1% of volume changes a by 0.38%, b by 0.28% and c by 0.33%, and the angles too.", "The r²SCAN gap changes by +32 meV when squeezed and by −32 meV when stretched, so dE/d ln V is −1.60 eV and dE/dP is 8.5 meV per GPa.", "The least direct gap changes by +53 meV when squeezed and by −51 meV when stretched, so its dE/d ln V is −2.60 eV and its dE/dP is 13.8 meV per GPa."]}, "run_times": {"this_property": ["r²SCAN relaxation in a fixed cell, 7 runs (12 atoms, 270 k-points): from 10 s (3 steps) to 24 s (6 steps) on 16 vCPUs (AMD EPYC), summing to 1.8 min.", "r²SCAN single point with band energies, 3 runs (12 atoms, 72 k-points, bands at 79 k-points): 13 to 14 s each on 4 vCPUs (AMD EPYC), summing to 40 s.", "Together these used 31 vCPU-minutes."]}}